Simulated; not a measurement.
{"formula": "Li3FeIrO5", "space_group": "P-1", "property": "refractive index and optical absorption", "method": {"name": "r²SCAN+U by independent particles, moved to HSE06's gap, without excitons, local fields, phonons or spin–orbit coupling", "program": "dft", "known_error": "We have no test on magnets, and in our tests on 54 other crystals with direct gaps over 1.2 eV, it missed the refractive index measured below the gap by 3% on average."}, "notes": ["HSE06 can hold up moments and open a false gap in a compound that is really a metal, as many with one d electron or a mixed valence are.", "The onsets share the error of HSE06's gap. In our tests on 44 magnetic insulators of 3d metals, HSE06 missed the measured gap, mostly an edge of absorption, by 0.7 eV on average, and was usually too wide.", "The remaining notes are on the crystal's structure and ground state.", "In our tests on oxides, the gap in r²SCAN with a U missed measured ones by 0.5 eV on average, and was about as often too wide as too narrow.", "r²SCAN+U can choose the wrong magnetic order, or give one to a crystal that really has none."], "caution": "Some of these results are doubtful; see the notes after them.", "structure": {"cell": {"a": 5.156, "b": 5.917, "c": 6.584, "alpha": 105, "beta": 97.45, "gamma": 107.49}, "sites": [["Li", "1a", 0, 0, 0], ["Li", "1c", 0, 0.5, 0], ["Li", "2i", 0.1921, 0.4021, 0.4044], ["Li", "2i", 0.3821, 0.8057, 0.8136], ["Fe", "2i", 0.1934, 0.8837, 0.382], ["Ir", "2i", 0.4095, 0.3216, 0.8208], ["O", "2i", 0.1028, 0.444, 0.7009], ["O", "2i", 0.116, 0.9788, 0.6974], ["O", "2i", 0.2943, 0.3413, 0.1049], ["O", "2i", 0.3055, 0.8447, 0.1078], ["O", "2i", 0.4906, 0.2429, 0.5263]], "relaxed_in": "r²SCAN+U (U = 2.5 eV on Fe)", "starting_structure": "a calculated one from the Materials Project"}, "values": {"refractive_index_at_long_wavelengths": 2.35, "electronic_permittivity": 5.54, "refractive_index_at_589_nm": 2.06, "refractive_index_at_589_nm_by_polarisation": {"at 36° from c": 1.92, "at 24° from b": 2.04, "at 5° from a": 2.23}, "birefringence_at_long_wavelengths": 0.531, "birefringence_at_589_nm": 0.309, "abbe_number": null, "onset_of_direct_absorption_at_1_per_μm_eV": 1.61, "onset_above_band_gap_eV": 0.02, "onset_of_direct_absorption_at_10_per_μm_eV": 2.03, "direct_absorption_at_589_nm_per_μm": 3.7, "efficiency_of_an_ideal_solar_cell_0.5_μm_thick_by_direct_absorption_percent": 25.9}, "ground_state": {"method": "r²SCAN+U", "program": "dft", "energy_above_hull_meV_per_atom": 28, "magnetic_order": "antiferromagnetic"}, "notes_on_the_results": {"notes": ["Every transition is moved up by 1.13 eV, which makes the least direct gap 1.61 eV, as in HSE06. The band gap in HSE06 is 1.59 eV, and without phonons nothing is absorbed between the two.", "The transition across r²SCAN+U's least direct gap is weak: its Kane energy 2|p|²/m is 0.01 eV, as a mean over polarisations. That is summed over the 2 transitions within about 0.03 eV of the lowest. No transition at that point up to 3.0 eV higher has a mean Kane energy of 1 eV.", "The polarisations' onsets lie close together: their spread, from where one reaches 1 per μm to where all do, is 0.05 eV.", "Up to 9 eV, the mean ε₂, smoothed by 0.1 eV, has 5 peaks, of which the lowest in energy and the most prominent are 1.6 at 1.9 eV, 2.9 at 3.3 eV, 4.9 at 3.9 eV and 7.4 at 7.2 eV.", "Light of 589 nm lies above the direct gap, so the index there is the real part of a complex one, which we haven't tested and which can change fast with the wavelength. The mean index rises by 0.1653 from 656 to 486 nm, for an Abbe number of 6.5, which doesn't count, since the crystal absorbs at or near those wavelengths.", "Sunlight (AM1.5G) offers 26.0 mA/cm² above the band gap of 1.59 eV, of which a film 500 nm thick on a mirror, with no reflection at its front, absorbs 21.9. With only the radiative loss of a perfect absorber with that gap, a film's efficiency would be 25.9%. That is as uncertain as the absorption near the edge.", "The shift exceeds the gap that it corrects, so the strength of the absorption near the edge is uncertain. Where that absorption is strong, the index is uncertain too, even at long wavelengths. In a magnet one shift for all transitions is crude, and those within an ion's own shell, which colour many such crystals, are missing. If p, d or f levels of Ir form a band edge, spin–orbit coupling mixes them, which can brighten a weak or forbidden transition, though not one that parity forbids.", "The remaining notes are on the crystal's structure and ground state.", "Started from a learned potential's guess instead, DFT relaxes the crystal into another form, with space group P-1 and 9.15 Å³ per atom, which is 3 meV per atom lower.", "Against the structure on which the magnetic orders were first compared, the lowest one's relaxation strains the crystal by up to 1.7% and shifts atoms by up to 0.08 Å."]}, "run_times": {"this_property": ["HSE06 single point with band energies (40 atoms, 24 k-points, bands at 6 k-points, spin-polarised): 3.7 min on 16 vCPUs (Intel Xeon).", "r²SCAN+U single point with independent-particle optics (40 atoms, 320 k-points, 276 bands, k·p interpolation between the k-points, spin-polarised): 10 min on 16 vCPUs (Intel Xeon).", "r²SCAN+U single point with independent-particle optics (40 atoms, 320 k-points, 1 k-point for the optics, 84 empty bands, spin-polarised): 8.4 min on 16 vCPUs (Intel Xeon).", "Together these used 6.0 vCPU-hours."]}}